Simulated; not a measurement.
{"formula": "Y12Co6Pt", "space_group": "Im-3", "property": "plasma frequency and Fermi velocity", "method": {"name": "r²SCAN", "program": "The DFT code and BoltzTraP2 26.3.1", "known_error": "In our tests on 28 metals, its plasma frequencies missed the measured ones by 13% in the median and were mostly too high, most of all in the magnets Fe and FeSn, at 1.7 and 2.6 times the measured."}, "notes": ["BoltzTraP2 interpolated the bands from 213 irreducible k-points. The sums over the Fermi surface are at 300 K, without spin–orbit coupling. The plasma frequency is Drude's, unscreened. All electrons are taken to have one mean free path λ, which isn't calculated. Correlations that make electrons heavier are left out.", "These are the figures of the magnetic order that is given, and can change much with that order.", "The remaining notes are on the crystal's structure and ground state.", "r²SCAN puts the magnetic metals Cr, Fe and Co too low in energy beside many of their compounds, so one that has been made can seem unstable, most of all where that element is among its competing phases.", "r²SCAN can give a metal moments that are too large, or that the real one lacks, and can choose the wrong order."], "caution": "The crystal's structure or ground state is in some doubt; see the notes after the results.", "structure": {"cell": {"a": 9.599}, "sites": [["Y", "24g", 0, 0.1905, 0.2974], ["Co", "12e", 0.1126, 0, 0.5], ["Pt", "2a", 0, 0, 0]], "relaxed_in": "r²SCAN", "starting_structure": "a calculated one from the Alexandria database"}, "values": {"plasma_frequency_eV": 1.59, "rms_fermi_velocity_1e5_m_per_s": 1.68, "resistivity_times_mean_free_path_1e-16_ohm_m2": 37.1, "spin_polarisation_of_current_percent": -2}, "ground_state": {"method": "r²SCAN", "program": "dft", "energy_above_hull_meV_per_atom": 81, "magnetic_order": "ferrimagnetic", "kind_of_order_is_decided_in_this_method": false}, "notes_on_the_results": {"notes": ["The mean plasma frequency is 1.12 eV for the majority spin and 1.14 eV for the minority spin, which add in squares. In these sums the two spins have 0.60 and 0.20 states per eV and atom, with root-mean-square velocities of 1.36 and 2.41 × 10⁵ m/s. With one relaxation time, the current's spin polarisation is 2%, in favour of the minority spin.", "The remaining notes are on the crystal's structure and ground state.", "The magnetic order is undecided, since the lowest states are too close to rank with confidence."]}, "run_times": {"this_property": ["r²SCAN single point with band energies, 7 runs (19 atoms, 6×6×6 k-mesh, spin-polarised): from 19 s (bands at 18 k-points) to 92 s (bands at 320 k-points) on 16 vCPUs (AMD EPYC), summing to 6.7 min.", "BoltzTraP2, band interpolation and Boltzmann transport, 4 runs (19 atoms): from 5 s (24 bands, 76 irreducible k-points) to 7 s (24 bands, 35 irreducible k-points) on 4 vCPUs (Intel Xeon), summing to 23 s.", "Together these used 1.8 vCPU-hours."]}}